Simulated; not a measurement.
{"material": "YGa₆ on AlN(10-10)", "family": "contacts to nitride semiconductors", "design": {"semiconductor": "AlN", "face": "(10-10)", "contact": "YGa6"}, "name": "YGa₆ on AlN(10-10)", "semiconductor": "AlN", "semiconductor_face": "(10-10)", "contact": "YGa6", "contact_structure": "relaxed from COD 1523759", "contact_space_group": "P4/nbm", "spin": "none, so any magnetic order is left out", "terminating_element": null, "segregated_element": null, "method": "Periodic cells of alternating semiconductor and contact, each with two interfaces and its own orientation of the contact, which takes the strain. The learned potential PET-MAD chose each cell's endings and arrangement. Our DFT code then relaxed all but the semiconductor's middle in r²SCAN (PAW, 480 eV). A barrier joins r²SCAN's Fermi level to the bulk's HSE06 band edges through the electrostatic potential in that middle, with spin–orbit coupling in the valence edge. It and the interface energy are means of the cell's two interfaces. The interface energy is against the bulk semiconductor and the strained contact, whose strain energy is the learned potential's, at the chemical potentials given, which are in the middle of any range that is left free, and against the pure element for any added atoms. That with no reservoir has each cell at the potentials that favour it least, of those that the two crystals allow. A relaxation has settled once its forces are under 0.12 eV/Å and the next step promises under 0.03 eV, or once they are under 0.35 eV/Å and two steps have gained under 0.03 eV.", "check_against_measurements": {"summary": "This method failed its comparison with measurements on such contacts. Against published electron barriers of 13 contacts on GaN and AlN, it was 1.16 eV off (root mean square), though studies of n-type and p-type layers differ by more than that among themselves. Within one study, the difference between two contacts was 1.00 eV off, which is worse than the 0.42 eV of predicting none. AlGaN₂, BN, most compounds and interface energies are unchecked. That comparison came before the search was made to favour stoichiometric faces, and a rerun of most of its cases was still worse than predicting none. The calculated gaps of GaN and AlN are 3.15 and 5.61 eV, against a measured 3.43 (Liu et al., MRS Proceedings) and 6.02 (Physical Review B 82, 075208, 2010). So these values are this method's, and aren't known to be a real contact's.", "properties": {}}, "notes": ["with one cell, the barrier is that of the arrangement found, and another search could give a different one", "every interface is clean and at 0 K; the search lets the outer 3 to 4 Å of each crystal mix, which for a reactive metal can take up most or all of the contact, as that may be only 11 Å thick", "the search is short and can miss the lowest arrangement, and the barriers have no image lowering or band bending", "the k-mesh is shifted to leave out the zone's centre, so states at a band's very edge aren't sampled; a negative barrier means that the Fermi level lies in the band, and its size is rough", "VASP supplied the band edges' small steps from the k-mesh to the true extrema, and the spin–orbit shift", "in choosing the cells, any more or less N than a stoichiometric face has was priced at whichever end of the semiconductor's range of chemical potentials favours it least"], "electron_barrier_eV": 2.62, "hole_barrier_eV": 2.99, "hse06_band_gap_eV": 5.61, "interface_energy_J_per_m2": 1.57, "interface_energy_with_no_reservoir_J_per_m2": 1.92, "values_are": "means over the cells", "cells_without_a_result": 0, "barrier_standard_error_eV": 0.27, "barrier_standard_error_is": "from the 0.27 eV by which such a contact's cells usually scatter", "chemical_potentials_against_the_elements_eV": {"Al": -1.63, "N": -1.63, "Y": -1.23, "Ga": -0.2}, "cells": [{"contact_face": "(101)", "contact_strains_percent": [4.7, 4.0], "area_angstrom2": 61.8, "formula": "Al72Ga41N72Y9", "electron_barrier_eV": 2.62, "hole_barrier_eV": 2.99, "interface_energy_J_per_m2": 1.57, "rough_electron_barriers_at_the_semiconductors_upper_and_lower_faces_from_the_field_in_its_middle_eV": [2.48, 2.76], "k_mesh": [4, 4, 1], "largest_force_eV_per_angstrom": 0.067, "relaxation_settled": true, "thickest_mixed_layer_angstrom": 0.0, "contact_atoms": 50, "contact_atoms_over_3.6_angstrom_from_the_semiconductors": 36, "structure_from_the_learned_potential": {"lattice_angstrom": [[6.212, 0.0, 0.0], [0.0, 9.947, 0.0], [-0.115, 1.351, 41.09]], "species": ["Ga", "Ga", "Ga", "Y", "Ga", "Ga", "Ga", "Ga", "Ga", "Ga", "Ga", "Ga", "Y", "Y", "N", "N", "N", "Al", "Al", "N", "Al", "Al", "Al", "Al", "N", "N", "N", "N", "Al", "Al", "N", "N", "Al", "Al", "Al", "Al", "N", "N", "N", "N", "N", "N", "Al", "Al", "Al", "Al", "Al", "N", "Al", "N", "Al", "N", "Al", "N", "Al", "N", "Al", "N", "Al", "N", "Al", "N", "Al", "N", "Al", "N", "Al", "N", "Al", "N", "Al", "N", "Al", "N", "Al", "N", "Al", "N", "Al", "N", "Al", "N", "Al", "N", "Al", "N", "Al", "N", "Al", "N", "Al", "N", "Al", "N", "Al", "N", "Al", "N", "Al", "N", "Al", "N", "Al", "N", "Al", "N", "Al", "N", "Al", "N", "Al", "N", "Al", "N", "Al", "N", "Al", "N", "Al", "N", "Al", "N", "Al", "N", "Al", "N", "Al", "Al", "Al", "Al", "N", "N", "N", "N", "N", "Al", "Al", "Al", "Al", "N", "N", "N", "Al", "N", "N", "Al", "N", "N", "Al", "Al", "Al", "N", "Al", "Al", "N", "Al", "N", "N", "Y", "Ga", "Ga", "Ga", "Y", "Ga", "Ga", "Ga", "Ga", "Ga", "Y", "Ga", "Ga", "Ga", "Ga", "Ga", "Ga", "Ga", "Y", "Ga", "Ga", "Ga", "Ga", "Ga", "Ga", "Y", "Ga", "Ga", "Ga", "Ga", "Ga", "Ga", "Y", "Ga", "Ga", "Ga"], "cartesian_positions_angstrom": [[4.092, 7.533, -17.328], [1.938, 9.052, -16.131], [0.247, 7.038, -15.878], [5.239, 0.194, -16.291], [2.712, 4.125, -15.631], [2.664, 1.567, -15.548], [0.398, 2.926, -15.324], [4.123, 7.721, -14.742], [0.354, 5.151, -13.983], [3.524, 5.518, -13.748], [3.564, 9.995, -13.761], [0.816, 0.685, -13.794], [4.584, 2.782, -13.06], [1.5, 7.754, -13.033], [6.118, 3.061, -11.246], [0.058, 8.054, -11.231], [3.167, 3.064, -11.23], [3.124, 4.949, -11.198], [-0.002, 4.934, -11.207], [3.006, 8.037, -11.191], [0.031, 9.927, -11.176], [3.107, 9.904, -11.163], [4.645, 7.48, -10.418], [1.544, 2.513, -10.427], [4.672, 5.587, -10.346], [1.549, 5.55, -10.341], [4.675, 0.583, -10.332], [1.566, 0.62, -10.328], [4.652, 2.49, -10.207], [1.537, 7.453, -10.192], [1.549, 3.067, -8.571], [4.658, 8.041, -8.564], [4.663, 5.005, -8.518], [1.552, 4.954, -8.511], [4.664, 9.928, -8.501], [1.556, 9.976, -8.504], [4.657, 3.102, -8.476], [1.544, 8.075, -8.464], [3.101, 5.573, -7.637], [0.006, 5.572, -7.631], [3.114, 0.601, -7.631], [6.209, 0.601, -7.628], [3.115, 7.472, -7.616], [3.092, 2.502, -7.618], [0.011, 2.501, -7.616], [6.194, 7.47, -7.609], [3.108, 0.013, -5.821], [3.111, 8.062, -5.833], [3.106, 4.987, -5.825], [3.1, 3.088, -5.834], [6.212, 0.014, -5.82], [6.206, 8.062, -5.83], [6.213, 4.985, -5.822], [6.217, 3.088, -5.833], [1.553, 7.475, -4.931], [1.553, 5.576, -4.931], [1.553, 2.501, -4.931], [1.553, 0.602, -4.931], [4.659, 7.475, -4.931], [4.659, 5.576, -4.931], [4.659, 2.501, -4.931], [4.659, 0.602, -4.931], [4.659, 0.014, -3.138], [4.659, 8.062, -3.138], [4.659, 4.988, -3.138], [4.659, 3.089, -3.138], [1.553, 0.014, -3.138], [1.553, 8.062, -3.138], [1.553, 4.988, -3.138], [1.553, 3.089, -3.138], [3.106, 7.475, -2.242], [3.106, 5.576, -2.242], [3.106, 2.501, -2.242], [3.106, 0.602, -2.242], [6.212, 7.475, -2.242], [6.212, 5.576, -2.242], [6.212, 2.501, -2.242], [6.212, 0.602, -2.242], [6.212, 0.014, -0.448], [6.212, 8.062, -0.448], [6.212, 4.988, -0.448], [6.212, 3.089, -0.448], [3.106, 0.014, -0.448], [3.106, 8.062, -0.448], [3.106, 4.988, -0.448], [3.106, 3.089, -0.448], [4.659, 7.475, 0.448], [4.659, 5.576, 0.448], [4.659, 2.501, 0.448], [4.659, 0.602, 0.448], [1.553, 7.475, 0.448], [1.553, 5.576, 0.448], [1.553, 2.501, 0.448], [1.553, 0.602, 0.448], [1.553, 0.014, 2.242], [1.553, 8.062, 2.242], [1.553, 4.988, 2.242], [1.553, 3.089, 2.242], [4.659, 0.014, 2.242], [4.659, 8.062, 2.242], [4.659, 4.988, 2.242], [4.659, 3.089, 2.242], [6.212, 7.475, 3.138], [6.212, 5.576, 3.138], [6.212, 2.501, 3.138], [6.212, 0.602, 3.138], [3.106, 7.475, 3.138], [3.106, 5.576, 3.138], [3.106, 2.501, 3.138], [3.106, 0.602, 3.138], [3.106, 0.014, 4.931], [3.106, 8.062, 4.931], [3.106, 4.988, 4.931], [3.106, 3.089, 4.931], [6.212, 0.014, 4.931], [6.212, 8.062, 4.931], [6.212, 4.988, 4.931], [6.212, 3.089, 4.931], [1.55, 7.475, 5.816], [1.546, 5.576, 5.826], [1.553, 2.499, 5.821], [1.554, 0.602, 5.845], [4.662, 7.478, 5.819], [4.665, 5.579, 5.823], [4.659, 2.496, 5.818], [4.66, 0.6, 5.849], [4.678, 4.985, 7.593], [1.532, 4.985, 7.599], [1.554, 9.962, 7.631], [4.67, 9.96, 7.642], [1.542, 8.066, 7.626], [4.667, 8.066, 7.632], [4.657, 3.082, 7.629], [1.55, 3.083, 7.64], [3.107, 5.59, 8.429], [3.102, 7.485, 8.475], [3.108, 2.478, 8.498], [6.211, 7.461, 8.515], [6.203, 2.488, 8.51], [3.109, 0.594, 8.56], [6.208, 5.568, 8.546], [0.013, 0.59, 8.571], [3.115, 4.995, 10.15], [3.087, 8.067, 10.296], [3.118, 3.1, 10.343], [3.091, 9.962, 10.36], [6.172, 3.096, 10.32], [-0.004, 8.032, 10.373], [0.061, 9.947, 10.372], [6.203, 4.993, 10.37], [1.519, 2.538, 11.15], [4.69, 0.575, 11.212], [4.613, 7.389, 11.164], [1.572, 7.373, 11.19], [1.631, 5.515, 11.167], [4.662, 2.454, 11.212], [4.584, 5.537, 11.184], [1.582, 0.67, 11.3], [3.094, 4.915, 12.982], [4.8, 9.841, 13.07], [0.445, 8.064, 13.654], [3.157, 7.931, 13.495], [1.742, 0.787, 13.645], [0.454, 3.446, 13.605], [4.465, 2.255, 14.021], [5.861, 5.777, 14.075], [2.001, 8.459, 15.701], [3.769, 6.469, 15.664], [4.942, 9.665, 16.065], [1.693, 4.689, 15.73], [0.211, 2.445, 16.156], [3.67, 2.6, 16.483], [1.996, 0.66, 16.9], [6.295, 6.832, 16.432], [3.691, 4.811, 17.754], [0.066, 4.46, 17.859], [2.145, 7.607, 18.488], [3.68, 0.449, 18.945], [0.425, 0.372, 18.924], [5.209, 8.03, 18.643], [1.996, 4.679, 19.686], [3.729, 2.735, 19.917], [0.528, 2.603, 20.0], [5.144, 5.585, 20.568], [3.797, 8.519, 20.979], [0.26, 8.526, 21.042], [1.999, 6.597, 21.268], [5.184, 2.707, 22.038], [3.298, 0.873, 22.19], [0.736, 0.718, 22.328], [2.011, 3.736, 22.741], [3.439, 6.521, 23.338], [0.461, 6.675, 23.392], [5.132, 4.585, 23.648]]}, "structure_relaxed_in_r2scan": {"lattice_angstrom": [[6.212, 0.0, 0.0], [0.0, 9.947, 0.0], [0.043, 1.216, 41.023]], "species": ["Ga", "Ga", "Ga", "Y", "Ga", "Ga", "Ga", "Ga", "Ga", "Ga", "Ga", "Ga", "Y", "Y", "N", "N", "N", "Al", "Al", "N", "Al", "Al", "Al", "Al", "N", "N", "N", "N", "Al", "Al", "N", "N", "Al", "Al", "Al", "Al", "N", "N", "N", "N", "N", "N", "Al", "Al", "Al", "Al", "Al", "N", "Al", "N", "Al", "N", "Al", "N", "Al", "N", "Al", "N", "Al", "N", "Al", "N", "Al", "N", "Al", "N", "Al", "N", "Al", "N", "Al", "N", "Al", "N", "Al", "N", "Al", "N", "Al", "N", "Al", "N", "Al", "N", "Al", "N", "Al", "N", "Al", "N", "Al", "N", "Al", "N", "Al", "N", "Al", "N", "Al", "N", "Al", "N", "Al", "N", "Al", "N", "Al", "N", "Al", "N", "Al", "N", "Al", "N", "Al", "N", "Al", "N", "Al", "N", "Al", "N", "Al", "N", "Al", "N", "Al", "Al", "Al", "Al", "N", "N", "N", "N", "N", "Al", "Al", "Al", "Al", "N", "N", "N", "Al", "N", "N", "Al", "N", "N", "Al", "Al", "Al", "N", "Al", "Al", "N", "Al", "N", "N", "Y", "Ga", "Ga", "Ga", "Y", "Ga", "Ga", "Ga", "Ga", "Ga", "Y", "Ga", "Ga", "Ga", "Ga", "Ga", "Ga", "Ga", "Y", "Ga", "Ga", "Ga", "Ga", "Ga", "Ga", "Y", "Ga", "Ga", "Ga", "Ga", "Ga", "Ga", "Y", "Ga", "Ga", "Ga"], "cartesian_positions_angstrom": [[4.081, 7.586, -17.339], [1.895, 9.086, -15.997], [0.246, 7.122, -15.906], [5.118, 0.313, -16.293], [2.357, 4.372, -15.395], [2.532, 1.699, -15.466], [0.243, 2.945, -15.333], [4.168, 7.786, -14.71], [0.131, 5.223, -13.944], [3.664, 5.558, -13.703], [3.453, 10.07, -13.751], [0.626, 0.626, -13.806], [4.511, 2.809, -13.05], [1.521, 7.702, -13.025], [6.127, 3.081, -11.235], [0.07, 8.059, -11.216], [3.166, 3.087, -11.198], [3.132, 4.972, -11.209], [0.011, 4.951, -11.23], [3.026, 8.04, -11.164], [0.047, 9.932, -11.213], [3.118, 9.9, -11.18], [4.662, 7.483, -10.414], [1.543, 2.518, -10.43], [4.687, 5.593, -10.335], [1.559, 5.56, -10.331], [4.689, 0.588, -10.339], [1.577, 0.625, -10.33], [4.664, 2.495, -10.216], [1.547, 7.461, -10.192], [1.551, 3.07, -8.559], [4.665, 8.046, -8.55], [4.67, 5.004, -8.529], [1.557, 4.956, -8.523], [4.672, 9.932, -8.522], [1.561, 9.98, -8.521], [4.662, 3.102, -8.471], [1.55, 8.079, -8.455], [3.107, 5.574, -7.634], [0.011, 5.574, -7.626], [3.121, 0.601, -7.632], [6.214, 0.603, -7.627], [3.121, 7.474, -7.62], [3.096, 2.502, -7.625], [0.014, 2.502, -7.62], [6.201, 7.473, -7.612], [3.108, 0.014, -5.832], [3.111, 8.062, -5.827], [3.106, 4.987, -5.833], [3.101, 3.088, -5.83], [6.212, 0.014, -5.83], [6.207, 8.063, -5.823], [6.213, 4.986, -5.83], [6.216, 3.088, -5.827], [1.553, 7.475, -4.931], [1.553, 5.576, -4.931], [1.553, 2.501, -4.931], [1.553, 0.602, -4.931], [4.659, 7.475, -4.931], [4.659, 5.576, -4.931], [4.659, 2.501, -4.931], [4.659, 0.602, -4.931], [4.659, 0.014, -3.138], [4.659, 8.062, -3.138], [4.659, 4.988, -3.138], [4.659, 3.089, -3.138], [1.553, 0.014, -3.138], [1.553, 8.062, -3.138], [1.553, 4.988, -3.138], [1.553, 3.089, -3.138], [3.106, 7.475, -2.242], [3.106, 5.576, -2.242], [3.106, 2.501, -2.242], [3.106, 0.602, -2.242], [6.212, 7.475, -2.242], [6.212, 5.576, -2.242], [6.212, 2.501, -2.242], [6.212, 0.602, -2.242], [6.212, 0.014, -0.448], [6.212, 8.062, -0.448], [6.212, 4.988, -0.448], [6.212, 3.089, -0.448], [3.106, 0.014, -0.448], [3.106, 8.062, -0.448], [3.106, 4.988, -0.448], [3.106, 3.089, -0.448], [4.659, 7.475, 0.448], [4.659, 5.576, 0.448], [4.659, 2.501, 0.448], [4.659, 0.602, 0.448], [1.553, 7.475, 0.448], [1.553, 5.576, 0.448], [1.553, 2.501, 0.448], [1.553, 0.602, 0.448], [1.553, 0.014, 2.242], [1.553, 8.062, 2.242], [1.553, 4.988, 2.242], [1.553, 3.089, 2.242], [4.659, 0.014, 2.242], [4.659, 8.062, 2.242], [4.659, 4.988, 2.242], [4.659, 3.089, 2.242], [6.212, 7.475, 3.138], [6.212, 5.576, 3.138], [6.212, 2.501, 3.138], [6.212, 0.602, 3.138], [3.106, 7.475, 3.138], [3.106, 5.576, 3.138], [3.106, 2.501, 3.138], [3.106, 0.602, 3.138], [3.106, 0.014, 4.931], [3.106, 8.062, 4.931], [3.106, 4.988, 4.931], [3.106, 3.089, 4.931], [6.212, 0.014, 4.931], [6.212, 8.062, 4.931], [6.212, 4.988, 4.931], [6.212, 3.089, 4.931], [1.549, 7.478, 5.826], [1.547, 5.578, 5.821], [1.552, 2.501, 5.829], [1.554, 0.605, 5.837], [4.661, 7.48, 5.829], [4.664, 5.58, 5.82], [4.658, 2.498, 5.827], [4.66, 0.601, 5.844], [4.674, 4.994, 7.604], [1.529, 4.995, 7.606], [1.552, 9.969, 7.633], [4.667, 9.967, 7.648], [1.536, 8.073, 7.622], [4.661, 8.072, 7.628], [4.653, 3.09, 7.626], [1.548, 3.093, 7.634], [3.102, 5.602, 8.425], [3.094, 7.499, 8.495], [3.103, 2.491, 8.515], [6.205, 7.472, 8.534], [6.202, 2.501, 8.522], [3.105, 0.607, 8.546], [6.207, 5.576, 8.54], [0.013, 0.603, 8.557], [3.103, 5.018, 10.161], [3.074, 8.086, 10.294], [3.106, 3.121, 10.335], [3.088, 9.973, 10.364], [6.17, 3.116, 10.315], [-0.015, 8.049, 10.358], [0.058, 9.958, 10.374], [6.202, 5.016, 10.388], [1.511, 2.552, 11.162], [4.688, 0.597, 11.18], [4.6, 7.412, 11.193], [1.559, 7.412, 11.231], [1.625, 5.552, 11.169], [4.656, 2.47, 11.209], [4.579, 5.557, 11.169], [1.581, 0.693, 11.286], [3.101, 4.949, 12.981], [4.804, 9.895, 13.055], [0.461, 8.116, 13.591], [3.241, 7.956, 13.51], [1.779, 0.826, 13.663], [0.466, 3.521, 13.603], [4.522, 2.284, 13.996], [5.846, 5.852, 14.145], [1.931, 8.438, 15.679], [3.674, 6.474, 15.721], [5.014, 9.57, 16.078], [1.653, 4.698, 15.759], [0.227, 2.358, 16.101], [3.576, 2.584, 16.324], [2.07, 0.602, 16.949], [6.212, 6.701, 16.611], [3.691, 4.714, 17.739], [0.024, 4.222, 17.879], [2.251, 7.592, 18.475], [3.743, 0.374, 18.956], [0.378, 0.373, 18.847], [5.295, 8.038, 18.767], [2.076, 4.61, 19.689], [3.8, 2.69, 19.862], [0.597, 2.551, 19.998], [5.219, 5.496, 20.59], [3.835, 8.446, 21.003], [0.328, 8.475, 21.062], [2.05, 6.56, 21.255], [5.232, 2.64, 22.0], [3.315, 0.851, 22.22], [0.738, 0.616, 22.436], [2.047, 3.694, 22.714], [3.428, 6.437, 23.427], [0.565, 6.505, 23.414], [5.095, 4.521, 23.624]]}}], "notes_on_the_results": {"notes": ["the search could add or remove atoms at the chemical potentials given, as if from a reservoir, and the interface energy includes what that gained; had the two crystals been their only source, with pure elements left over, the same cells would give 1.92 J/m², or less if those elements reacted in turn"]}, "run_times": ["structure search with the learned potential PET-MAD (194 atoms): 619 s on 16 vCPUs (AMD EPYC).", "r²SCAN relaxation in our DFT code (194 atoms): 725 s on 16 vCPUs (Intel Xeon).", "r²SCAN single point in our DFT code (194 atoms): 1,394 s on 16 vCPUs (Intel Xeon)."]}